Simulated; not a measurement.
{"formula": "AuSnPSe3", "space_group": "P-1", "property": "Mössbauer parameters", "of": {"nucleus": "197Au"}, "method": {"name": "r²SCAN+rVV10", "program": "dft", "known_error": "Those of linear gold(I) were 11 to 38% too small, and those of square-planar gold(III) up to 1.9 mm/s off, most of all where the measured one is near zero."}, "notes": ["Spin–orbit coupling is left out, which can move the gradients at and beside Au and Sn. In our tests it moved some heavy elements' by next to nothing, and Bi's in Bi₂Se₃ by over half."], "caution": "The crystal's structure or ground state is in some doubt; see the notes after the results.", "values": {"sites": {"Au": {"isomer_shift_mm_per_s": null, "quadrupole_splitting_mm_per_s": -3.52, "Vzz_1e21_V_per_m2": -33.0, "asymmetry": 0.21, "Vzz_axis": "towards a neighbouring Se"}}}, "structure": {"cell": {"a": 6.771, "b": 6.832, "c": 8.437, "alpha": 69.28, "beta": 89.81, "gamma": 63.37}, "sites": [["Au", "2i", 0.1391, 0.313, 0.4333], ["Sn", "2i", 0.3002, 0.5968, 0.6903], ["P", "2i", 0.1244, 0.8976, 0.1644], ["Se", "2i", 0.2019, 0.0369, 0.7357], ["Se", "2i", 0.2524, 0.5195, 0.1696], ["Se", "2i", 0.3754, 0.8347, 0.3809]], "relaxed_in": "r²SCAN+rVV10", "starting_structure": "a calculated one from the Alexandria database"}, "ground_state": {"method": "r²SCAN+rVV10", "program": "dft", "energy_above_hull_meV_per_atom": 133, "magnetic_order": "none"}, "notes_on_the_results": {"notes": ["The parameters are for atoms at rest. Velocities are for the γ ray of 77.3 keV. The splitting has the sign of eQVzz, for the ground level's tabulated quadrupole moment Q of +547 mb (Stone, IAEA, INDC(NDS)-0833, 2021).", "At Au the isomer shift comes out as +1.10 mm/s.", "By Löwdin's projections in the DFT code, Au's d orbitals hold 9.69 electrons, and dxy + dx²−y² − (dxz + dyz)/2 − dz² is +0.13, with z along the axis of Vzz. These counts move charge from anions to cations, so they compare only between sites with like neighbours, and to about 0.03 electron. A positive imbalance makes Vzz more positive, but uneven p orbitals, which aren't counted, often outweigh it.", "The isomer shift is against a source in Pt, from the density at the nucleus by a straight line that is fitted to the measured shifts of 12 sites. It misses those by nearly a fifth of their range, so the shift isn't given as a value.", "The remaining notes are on the crystal's structure and ground state.", "At its size, the gap in r²SCAN+rVV10 is typically 20 to 40% too narrow, by our tests, and can be under half the real one."]}, "run_times": {"this_property": ["r²SCAN+rVV10 single point with electric field gradients (12 atoms, 140 k-points): 40 s on 4 vCPUs (Intel Xeon).", "r²SCAN+rVV10 single point (12 atoms, 140 k-points): 18 s on 16 vCPUs (AMD EPYC).", "Together these used 7.5 vCPU-minutes."]}}